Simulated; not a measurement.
{"formula": "KLaAg2Sb2", "space_group": "P-3m1", "property": "band gap", "method": {"name": "HSE06, without phonons or spin–orbit coupling, but for the values that name the coupling", "program": "dft", "known_error": "In our tests on 80 compounds of Cu or Ag, HSE06 missed the measured gap by 0.35 eV on average, and was usually too narrow."}, "notes": ["The change that spin–orbit coupling makes to the gap is from HSE06 made self-consistent with it."], "caution": "Some of these results are doubtful; see the notes after them.", "values": {"band_gap_eV": 0.22, "gap_type": "indirect", "valence_top_at": "Γ", "conduction_bottom_at": "L", "least_direct_gap_eV": 1.29, "least_direct_gap_at": "Γ", "band_gap_with_spin_orbit_eV": 0.0}, "structure": {"cell": {"a": 4.75, "c": 8.848}, "sites": [["K", "1a", 0, 0, 0], ["La", "1b", 0, 0, 0.5], ["Ag", "2d", "1/3", "2/3", 0.2704], ["Sb", "2d", "1/3", "2/3", 0.7178]], "relaxed_in": "r²SCAN+rVV10", "starting_structure": "a guess, made by putting other elements into another crystal's structure, and relaxing or resizing it with learned potentials"}, "ground_state": {"method": "r²SCAN+rVV10", "program": "dft", "energy_above_hull_meV_per_atom": 0, "band_gap_eV": 0.13, "band_gap_with_spin_orbit_eV": 0.0, "magnetic_order": "none"}, "notes_on_the_results": {"notes": ["With the coupling, any gap is under 0.05 eV.", "The remaining notes are on the crystal's structure and ground state.", "Spin–orbit coupling takes the ground state's density of states at the Fermi level from 0.00 to 0.02 per eV per atom."]}, "run_times": {"this_property": ["HSE06 single point with band energies, 2 runs (6 atoms): 9 s (36 k-points, bands at 1 k-point) and 34 s (108 k-points, bands at 3 k-points) on 16 vCPUs (Intel Xeon).", "HSE06+SOC single point with band energies, 2 runs (6 atoms, bands at 1 k-point): 36 s (36 k-points) and 91 s (108 k-points) on 16 vCPUs (AMD EPYC).", "Together these used 45 vCPU-minutes."]}}